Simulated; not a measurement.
{"formula": "Sc5SbTe5", "space_group": "C2/m", "property": "plasma frequency and Fermi velocity", "method": {"name": "r²SCAN+rVV10", "program": "The DFT code and BoltzTraP2 26.3.1", "known_error": "In our tests on 28 metals, its plasma frequencies missed the measured ones by 13% in the median and were mostly too high, most of all in the magnets Fe and FeSn, at 1.7 and 2.6 times the measured."}, "notes": ["BoltzTraP2 interpolated the bands from 523 irreducible k-points. The sums over the Fermi surface are at 300 K, without spin–orbit coupling. The plasma frequency is Drude's, unscreened. All electrons are taken to have one mean free path λ, which isn't calculated. Correlations that make electrons heavier are left out."], "structure": {"cell": {"a": 13.011, "b": 5.853, "c": 8.223, "beta": 108.33}, "sites": [["Sc", "2a", 0, 0, 0], ["Sc", "4i", 0.3366, 0, 0.1689], ["Sc", "4i", 0.3376, 0, 0.6685], ["Sb", "2b", 0, 0.5, 0], ["Te", "2d", 0, 0.5, 0.5], ["Te", "4i", 0.1654, 0, 0.3364], ["Te", "4i", 0.1667, 0, 0.8306]], "relaxed_in": "r²SCAN+rVV10", "starting_structure": "a calculated one from the Alexandria database"}, "values": {"plasma_frequency_eV": 3.08, "rms_fermi_velocity_1e5_m_per_s": 4.96, "resistivity_times_mean_free_path_1e-16_ohm_m2": 26.9, "lowest_plasma_frequency_eV": 2.71, "highest_plasma_frequency_eV": 3.33, "resistivity_times_mean_free_path_along_best_axis_1e-16_ohm_m2": 23.7, "resistivity_times_mean_free_path_along_worst_axis_1e-16_ohm_m2": 32.8}, "ground_state": {"method": "r²SCAN+rVV10", "program": "dft", "energy_above_hull_meV_per_atom": 25, "magnetic_order": "none"}, "notes_on_the_results": {"notes": ["The plasma frequency is 3.33 eV along b, 3.15 at 11° from the normal to the ab plane and 2.71 at 11° from a, with a root mean square of 3.08. On their own k-mesh, these sums have 0.40 states per eV and atom at the Fermi level.", "The resistivity times λ is 23.7 × 10⁻¹⁶ Ω m² along b, 25.8 at 8° from the normal to the ab plane and 32.8 at 8° from a, with a harmonic mean of 26.9."]}, "run_times": {"this_property": ["r²SCAN+rVV10 single point with band energies, 5 runs (11 atoms, 180 k-points): from 15 s (bands at 72 k-points) to 30 s (bands at 523 k-points) on 16 vCPUs (AMD EPYC), summing to 2.0 min.", "BoltzTraP2, band interpolation and Boltzmann transport, 3 runs (11 atoms, 5 bands): from 3 s (72 irreducible k-points) to 5 s (523 irreducible k-points) on 4 vCPUs (AMD EPYC), summing to 11 s.", "Together these used 33 vCPU-minutes."]}}